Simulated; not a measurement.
{"material": "amorphous Zr₃₁Ti₂₈Al₂₃Lu₁₈ oxide", "family": "amorphous high-κ oxides", "design": {"base": "Ti", "second": "Lu", "second_percent": 18, "third": "Al", "third_percent": 23, "fourth": "Zr", "fourth_percent": 31, "nitrogen": 0}, "nominal_atomic_percent": {"Al": 8.23, "Lu": 6.44, "O": 64.22, "Ti": 10.02, "Zr": 11.09}, "method": "One cell of this glass, which learned potentials quenched from the melt and DFT then relaxed. One cell's values scatter about the glass's. Springs kept the hot anions from pairing. So fast a quench leaves more disorder than a real glass has, and the composition may really crystallise or unmix. VASP then calculated the cells in r²SCAN+rVV10 at one k-point, without spin. A cell counts as relaxed if no force is over 0.15 eV/Å. A learned potential proposes how the ions follow a strain or a field, and directions in which it slides are pinned. That can leave one cell's modulus a fifth too high. The moduli are Voigt's averages, an upper bound. Neighbours are counted within 1.32 times the cation's usual distance to its three nearest anions, and their means are over the cations. The mean bond length averages each kind of bond's median. The formation energy is from the elements' crystals and molecules, whose runs had their own cutoff and k-meshes, with no correction. The electrons' responses are plain r²SCAN's. The spectrum is of independent electrons on a finer mesh, with the empty bands raised by HSE06's shift. Tauc's line is fitted where α is 30,000 to 200,000 per cm, and no gap is given where it ends well below the cells' lowest transitions. The index is at 633 nm, from ε∞ in a finite field, with that spectrum's dispersion.", "check_against_measurements": {"summary": "Against measurements on dense films and bulk glasses of oxides and oxynitrides, this method's mean error, and its root-mean-square error in a change, were: density 1% low and 5% (45 cases); Young's modulus 18% low and 21% (29 cases); index 1% high and 3% (34 cases); dielectric constant κ 3% low and 37% (76 cases); Tauc gap 13% low and 23% (31 cases, and 1 with no value). Over amorphous materials of all sorts, they were 1% high and 2% for 50 bond lengths, and 1% high and 13% for 53 coordination numbers. No formation energy or thermal conductivity was compared.", "properties": {"density": {"bar": "met", "least_change_taken_as_resolved": "12%"}, "Young's modulus": {"bar": "missed, with an error in a change of 21% (23% among films), against a bar of 11% and 64% for predicting no change", "least_change_taken_as_resolved": "26%"}, "refractive index": {"bar": "missed, with an error in a change of 4.1% among films, against a bar of 3.5% and 19% for predicting no change", "least_change_taken_as_resolved": "7%"}, "dielectric constant κ": {"bar": "missed, with an error in a change of 37% (45% among films), against a bar of 15% and 90% for predicting no change", "least_change_taken_as_resolved": "57%"}, "Tauc gap": {"bar": "missed, with an error in a change of 23%, against a bar of 9% and 39% for predicting no change", "least_change_taken_as_resolved": "26%"}, "mean bond length": {"bar": "missed, with an error in a change of 2.7% among films, against a bar of 2% and 22% for predicting no change", "least_change_taken_as_resolved": "4%"}, "mean coordination number": {"bar": "missed, with an error in a change of 13% (15% among films), against a bar of 10% and 69% for predicting no change", "least_change_taken_as_resolved": "17%"}}}, "known_limit": "In the comparison with measurements, five of nine films with much La or Zr had a calculated κ of 1.6 to 1.8 times the measured one, though two of LaLuO₃ had a third too little. So a rise in κ that comes from adding either may not be real.", "atoms_in_the_cell": {"Al": 8, "Lu": 6, "O": 63, "Ti": 10, "Zr": 11}, "density_g_per_cm3": 5.221, "youngs_modulus_gpa": 138.133, "mean_coordination": 5.829, "mean_bond_length_angstrom": 2.046, "formation_energy_ev_per_atom": -3.488, "bulk_modulus_gpa": 124.02, "shear_modulus_gpa": 52.547, "failures": [], "structure_from_the_learned_potential": {"cubic_cell_side_angstrom": 10.61, "positions_angstrom": {"Al": [[4.662, 9.079, 3.039], [0.594, 3.086, 10.438], [10.259, 3.906, 7.149], [7.947, 2.6, 6.633], [3.611, 3.774, 0.009], [10.381, 6.031, 4.322], [2.341, 4.893, 4.855], [0.919, 10.377, 6.955]], "Lu": [[6.882, 9.606, 0.52], [3.422, 0.696, 10.226], [3.219, 2.83, 3.008], [8.745, 6.342, 6.598], [1.884, 8.056, 4.885], [0.157, 1.755, 4.538]], "O": [[2.883, 4.42, 1.504], [8.666, 0.289, 4.527], [3.979, 4.556, 4.237], [8.612, 7.356, 8.62], [10.18, 7.536, 5.238], [1.794, 1.253, 6.324], [9.722, 2.317, 6.417], [5.389, 4.063, 0.415], [4.132, 9.538, 9.233], [7.37, 2.232, 8.458], [0.342, 10.135, 5.273], [1.425, 5.958, 3.668], [10.551, 5.817, 7.999], [6.828, 1.151, 6.361], [8.923, 10.241, 0.261], [10.007, 3.435, 9.142], [1.574, 0.515, 8.689], [4.798, 9.34, 1.299], [3.757, 4.631, 8.924], [8.007, 2.815, 0.553], [9.236, 2.543, 2.884], [1.474, 3.684, 7.419], [2.445, 7.19, 1.36], [7.325, 7.422, 1.142], [5.49, 4.262, 6.518], [5.148, 6.774, 10.522], [8.412, 4.268, 7.383], [7.081, 9.718, 8.949], [0.526, 8.589, 3.156], [1.979, 8.971, 6.879], [3.964, 2.144, 1.038], [8.094, 8.425, 3.647], [8.936, 5.741, 3.392], [5.378, 6.982, 7.343], [0.331, 3.861, 1.38], [10.211, 0.077, 2.633], [5.515, 2.484, 3.221], [4.081, 1.621, 8.203], [2.93, 7.255, 8.897], [1.252, 5.4, 10.159], [10.314, 6.259, 1.407], [7.257, 0.673, 2.04], [7.377, 3.098, 4.961], [8.431, 5.221, 0.025], [10.021, 10.023, 7.976], [10.176, 4.918, 5.631], [7.884, 8.509, 6.38], [4.031, 8.033, 5.392], [5.761, 0.862, 10.316], [5.347, 9.69, 6.869], [1.909, 1.108, 3.062], [1.642, 3.353, 4.429], [0.247, 8.258, 10.053], [6.657, 4.998, 9.096], [5.689, 10.027, 4.145], [2.242, 2.724, 9.877], [2.955, 9.262, 3.349], [10.599, 1.483, 0.351], [5.588, 7.571, 3.323], [6.918, 6.239, 5.054], [2.355, 6.047, 6.208], [1.976, 10.0, 0.626], [6.802, 5.079, 2.299]], "Ti": [[1.54, 10.068, 2.458], [8.138, 3.654, 9.288], [5.263, 5.262, 7.945], [1.479, 5.689, 1.549], [9.697, 9.29, 4.156], [7.348, 6.953, 2.914], [8.434, 9.021, 7.991], [9.167, 1.153, 1.58], [6.459, 5.653, 0.375], [2.327, 2.063, 7.807]], "Zr": [[5.976, 4.453, 4.502], [6.023, 8.193, 5.382], [1.973, 5.594, 8.171], [3.824, 8.465, 7.459], [6.052, 2.238, 1.187], [6.915, 1.058, 4.259], [10.054, 6.501, 9.975], [5.893, 0.608, 8.098], [0.146, 10.209, 9.987], [9.077, 4.393, 1.882], [3.629, 8.047, 0.068]]}}, "structure_relaxed_by_dft": {"cubic_cell_side_angstrom": 10.61, "positions_angstrom": {"Al": [[4.646, 9.07, 3.04], [0.589, 3.048, 10.44], [10.262, 3.903, 7.161], [7.95, 2.584, 6.64], [3.62, 3.788, 0.001], [10.366, 6.017, 4.334], [2.338, 4.905, 4.85], [0.918, 10.375, 6.979]], "Lu": [[6.87, 9.607, 0.516], [3.416, 0.702, 10.227], [3.22, 2.832, 3.003], [8.719, 6.334, 6.607], [1.846, 8.059, 4.913], [0.161, 1.739, 4.54]], "O": [[2.888, 4.436, 1.495], [8.678, 0.311, 4.518], [3.98, 4.554, 4.25], [8.602, 7.353, 8.641], [10.16, 7.523, 5.242], [1.775, 1.245, 6.323], [9.725, 2.305, 6.44], [5.399, 4.064, 0.407], [4.134, 9.543, 9.222], [7.364, 2.221, 8.463], [0.35, 10.096, 5.291], [1.41, 5.968, 3.678], [10.54, 5.798, 8.006], [6.846, 1.13, 6.359], [8.927, 10.223, 0.262], [10.018, 3.425, 9.137], [1.56, 0.539, 8.692], [4.776, 9.346, 1.299], [3.756, 4.621, 8.925], [8.022, 2.796, 0.541], [9.247, 2.548, 2.868], [1.478, 3.689, 7.406], [2.443, 7.206, 1.373], [7.353, 7.425, 1.134], [5.503, 4.27, 6.522], [5.14, 6.786, 10.54], [8.404, 4.253, 7.397], [7.07, 9.715, 8.951], [0.507, 8.592, 3.143], [1.976, 8.968, 6.923], [3.972, 2.165, 1.036], [8.075, 8.43, 3.684], [8.935, 5.741, 3.387], [5.416, 6.986, 7.331], [0.335, 3.879, 1.349], [10.218, 0.085, 2.643], [5.531, 2.489, 3.216], [4.075, 1.623, 8.185], [2.986, 7.229, 8.881], [1.278, 5.463, 10.16], [10.307, 6.26, 1.404], [7.259, 0.673, 2.04], [7.38, 3.092, 4.973], [8.429, 5.197, 0.015], [10.016, 10.019, 7.984], [10.168, 4.907, 5.642], [7.886, 8.5, 6.395], [4.036, 8.048, 5.386], [5.753, 0.865, 10.309], [5.374, 9.684, 6.859], [1.916, 1.093, 3.075], [1.629, 3.37, 4.416], [0.293, 8.248, 10.021], [6.657, 5.003, 9.089], [5.682, 10.035, 4.128], [2.241, 2.735, 9.879], [2.943, 9.238, 3.357], [10.603, 1.465, 0.37], [5.592, 7.577, 3.311], [6.921, 6.236, 5.045], [2.364, 6.054, 6.21], [1.974, 9.988, 0.622], [6.804, 5.093, 2.286]], "Ti": [[1.542, 10.054, 2.458], [8.143, 3.653, 9.286], [5.258, 5.276, 7.944], [1.484, 5.704, 1.543], [9.687, 9.305, 4.155], [7.349, 6.96, 2.91], [8.425, 9.016, 8.003], [9.162, 1.141, 1.584], [6.455, 5.667, 0.365], [2.323, 2.073, 7.798]], "Zr": [[5.983, 4.458, 4.5], [6.036, 8.21, 5.371], [1.966, 5.596, 8.173], [3.844, 8.461, 7.448], [6.055, 2.239, 1.173], [6.907, 1.065, 4.254], [10.055, 6.505, 9.98], [5.89, 0.612, 8.095], [0.144, 10.199, 9.986], [9.074, 4.393, 1.885], [3.604, 8.067, 0.058]]}}, "run_times": ["melt and quench on the learned potential PET-MAD-S 1.6 (with VASP's single points, to correct its pressure), 6 runs (98 to 103 atoms): 5,291 to 14,335 s each on 4 vCPUs (AMD EPYC).", "r²SCAN+rVV10 relaxation in VASP, 6 runs (98 to 103 atoms): 1,260 to 8,459 s each on 16 vCPUs (AMD EPYC, Intel Xeon).", "r²SCAN response to a field in VASP, 4 runs (98 to 103 atoms): 2,569 to 4,281 s each on 16 vCPUs (AMD EPYC, Intel Xeon).", "r²SCAN+rVV10 force constants in VASP, 4 runs (98 to 103 atoms): 828 to 2,090 s each on 16 vCPUs (AMD EPYC, Intel Xeon).", "r²SCAN+rVV10 elastic constants in VASP, 6 runs (98 to 103 atoms): 1,779 to 2,855 s each on 16 vCPUs (AMD EPYC, Intel Xeon).", "HSE06 levels in VASP, 4 runs (98 to 103 atoms): 230 to 601 s each on 16 vCPUs (AMD EPYC, Intel Xeon).", "r²SCAN optical spectrum in VASP, 4 runs (98 to 103 atoms): 699 to 2,424 s each on 16 vCPUs (AMD EPYC, Intel Xeon)."]}